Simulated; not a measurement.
{"formula": "Ca3AuGa3Ge2", "space_group": "P-62m", "property": "optical response and colour of a metal", "method": {"name": "r²SCAN", "program": "dft", "known_error": "In our tests on 21 metals, its reflectance near 633 nm missed the measured one by 4 percentage points in the median, but by 19 to 28 in copper, TiN and AuAl₂, and in an earlier test by 38 in VN."}, "notes": ["The spectrum is that of independent particles, without local fields or spin–orbit coupling. The free electrons' damping isn't calculated, but taken as 0.1 eV. The transitions between bands are smeared by 0.1 eV, and their lifetimes, which would smooth peaks and dips, are left out.", "A reflectance is a flat surface's at normal incidence, and the colour is that of its mirror reflection in daylight. They and ε are means over polarisations. The film is free-standing and has that mean ε, and the sunlight is AM1.5G. The sphere is far smaller than the wavelength, and a value for a range is a mean over photon energy. The dip is the lowest clear local minimum from 390 to 750 nm, and its place is only rough.", "The lowest plasmon is taken as the first energy at which ε₁ rises through zero with an ε₂ under 2, or under 5 if that zero is sharp. The strongest peak of energy loss can lie far higher. Over 8 eV ε₁ often grazes zero, so the plasmon can be many eV wide, and another zero could have counted. Its energy hasn't been tested against measurement."], "structure": {"cell": {"a": 7.02, "c": 4.371}, "sites": [["Ca", "3f", 0.4241, 0, 0], ["Au", "1a", 0, 0, 0], ["Ga", "3g", 0.7584, 0, 0.5], ["Ge", "2d", "1/3", "2/3", 0.5]], "relaxed_in": "r²SCAN", "starting_structure": "a calculated one from the Alexandria database"}, "values": {"unscreened_plasma_energy_of_free_electrons_eV": 3.08, "least_unscreened_plasma_energy_over_polarisations_eV": 2.97, "polarisation_of_plasmon_and_onset": "none, as they are those of the mean ε", "lowest_plasmon_eV": 14.0, "interband_onset_eV": null, "reflectance_percent": {"450 nm": 59, "550 nm": 62, "633 nm": 57, "650 nm": 57}, "permittivity_at_633_nm": {"ε1": 7.7, "ε2": 31}, "dip_in_reflectance": {"wavelength_nm": 690, "reflectance_percent": 56}, "interband_ε2": {"0.5 eV": 6.8, "0.75 eV": 9.3, "1 eV": 18, "1.25 eV": 31, "1.5 eV": 35, "2 eV": 32, "3 eV": 15, "5 eV": 6.2}, "colour_CIELAB": {"L*": 82, "a*": -4, "b*": 2, "C*": 4}, "sunlight_absorbed_by_an_opaque_piece_percent": 43, "daylight_through_a_10_nm_film_percent": 14, "width_of_hyperbolic_range_eV": 0.0, "absorption_of_a_small_sphere_in_water_um2_per_um3": {"400 to 700 nm": 13, "700 to 1350 nm": 3.0}, "mean_interband_ε2_from_800_to_2500_nm": 21}, "ground_state": {"method": "r²SCAN", "program": "dft", "energy_above_hull_meV_per_atom": 12, "magnetic_order": "none"}, "notes_on_the_results": {"notes": ["The free electrons' plasma energy is 3.08 eV (3.0 across c and 3.3 along c). The mean ε₁ first rises through zero at 0.51 eV, but with an ε₂ of 14 that is too damped to count as a plasmon. The lowest zero that is sharp, or has little loss, is the plasmon at 14.00 eV.", "Up to 8 eV, the mean ε₂ of the transitions between bands has a local peak of 39 at 1.4 eV. It is already over 1 at 0.3 eV, the lowest energy that is looked at, so no onset is given. A clear window, in which it stays under 1 just above the plasmon, is looked for only where the plasmon lies under 5 eV.", "At 633 nm, depending on the polarisation, it reflects 59% across c and 53% along c, a contrast of 6 points.", "The absorption of a small sphere of it in water has no strong, clear peak between 0.5 and 5 eV, but rises to 92 μm² per μm³ by 5 eV. The sphere's plasmon needs ε₁ near −3.5 and a small ε₂.", "From 3.09 eV to 4.46 eV, ε₁ is negative for one polarisation and positive for another, and that is the widest of several such stretches. But to count as hyperbolic it has to be larger in size than ε₂ in both, and no such range is 0.05 eV wide. Within that stretch it comes nearest at 3.52 eV, where ε is −10 + 14i across c and 4.8 + 8.4i along c."]}, "run_times": {"this_property": ["r²SCAN single point with independent-particle optics (9 atoms, 360 k-points, 69 empty bands, k·p interpolation between the k-points): 17 min on 4 vCPUs (AMD EPYC)."]}}